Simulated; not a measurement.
{"material": "amorphous SiO₂/largely crystalline HfO₂ with an oxide layer of 75% Li and 25% W", "family": "dipole layers between amorphous silica and largely crystalline hafnia", "design": {"dopant": "Li", "codopant": "W", "share": 25}, "added_cations_1e14_per_cm2": {"Li": 5.44, "W": 1.81}, "method": "Learned potentials made this structure. NEP89 quenched the two films, and PET-MAD relaxed them, and then, with every mass set to 25 u, melted the middle of the stack at 5000 K, held it at 3200 K for 4.5 ps, cooled it to 1400 K in 9 ps and then to 100 K, and relaxed it. r²SCAN at 500 eV (PAW, Γ point, dipole correction) then relaxed it for up to 12 steps, towards 0.12 eV/Å. Atoms tagged 0 stayed where the potentials put them, and those tagged 2 moved as one body. The undoped stacks' and crystalline oxides' values were calculated beforehand in the DFT code, with the same PAW files. A threshold shift is the vacuum step of a blank, which is the same stack with a layer of HfO₂, less this stack's.", "check_against_measurements": "This method missed its check: for six elements, differences between mean shifts were 0.32 V off, where 0.25 was allowed and predicting no change gives 0.44. That supports a large change's direction, and not its size. The other quantities are unchecked. No measured shift was compared for Li. No measured shift was compared for W.", "limits": "There is no silicon channel, gate metal or fixed charge, and the layer was put at the interface by hand. The potentials have no explicit long-range electrostatics. PET-MAD's energies favour large dipoles more than r²SCAN's do, so it probably exaggerates differences between layers. The slab's free faces can set its gap. The melt's height is fixed by an assumed volume for each oxide, which the added thickness mostly repeats.", "note": "This is one small glass. Its step scatters from glass to glass by 0.6 to 1.2 V, depending on the layer, so only the mean of many is a prediction. A state's shares are as the DFT code divides it among the atoms, and another division would give other shares.", "zero_of_the_shifts": "The blank only adds HfO₂ to HfO₂, which should shift nothing, yet its vacuum step lies 0.26 ± 0.05 V from that of the stack with no layer, for an unknown cause. So the zero of these shifts is unsure by about that much, and those from the blank were mostly more negative than the measured ones.", "threshold_shift_of_all_cells_V": {"mean": -0.741, "standard_error": 0.079, "cells": 127, "mean_from_the_stack_with_no_layer": -0.474}, "r2SCAN": {"vacuum_step_hafnia_less_silica_eV": -0.269, "slab_gap_eV": 3.28, "highest_filled_state_shares": {"Si": 0.0, "O": 0.95, "Hf": 0.05, "Li": 0.0, "W": 0.0}, "lowest_empty_state_shares": {"Si": 0.0, "O": 0.38, "Hf": 0.07, "Li": 0.0, "W": 0.55}, "threshold_shift_V": -1.752, "largest_force_left_eV_per_angstrom": 0.184, "dopants": {"Li": {"effective_coordination_number": 2.97, "oxygen_bond_angstrom": 1.95, "share_of_its_oxygens_on_Si": 0.4, "share_of_its_oxygens_on_Hf": 0.6}, "W": {"effective_coordination_number": 4.68, "oxygen_bond_angstrom": 1.854, "share_of_its_oxygens_on_Si": 0.09, "share_of_its_oxygens_on_Hf": 0.73}}, "Si_O_Si_bridges": 45, "oxygens_on_one_Si": 6, "O_O_bonds": 0}, "structure_from_the_learned_potentials": {"cell_angstrom": [10.5, 10.5, 28.0], "elements": "Si O Si O Si O Si Si O O O Si O Si O O O Si O O O O Si O Si O O O O Si O O O O O O Si Si Si Si Si O O O O O Si O O O O O O O O O Si O O O Si Si O O O Si O Si O O Si Si O O Hf Hf O O Hf O Hf O O O O Hf Hf O Hf O Hf O O Hf O O O O O Hf O Hf O O O O Hf O O O O Hf O O Hf O O Hf Hf O O Hf O Hf Hf O Hf O O O Hf O O O Hf O O O O O O Hf Hf O O O O Li Li O O Li W O O W Li O Li O Li", "tags": "01010000111111011111110110011001001011101000011110000010000101001101001012122112212112211222111221112121111122121111221112221212122122122212122211111111111111111", "positions_angstrom": [[3.743, 9.258, 7.125], [9.684, 8.781, 12.0], [0.996, 9.025, 6.283], [6.496, 2.406, 11.404], [5.669, 6.847, 7.291], [3.729, 0.395, 7.338], [1.188, 6.043, 5.964], [9.689, 3.949, 5.732], [3.2, 7.068, 14.751], [2.271, 7.619, 12.411], [8.942, 2.757, 13.166], [8.74, 1.163, 9.184], [1.458, 7.277, 9.919], [1.38, 3.94, 10.661], [6.398, 7.084, 8.716], [6.306, 4.714, 12.635], [5.727, 10.33, 12.262], [6.217, 4.067, 11.224], [0.206, 4.498, 9.72], [8.991, 10.245, 9.955], [4.694, 4.007, 10.6], [4.225, 1.359, 10.583], [3.985, 4.706, 6.085], [0.65, 3.084, 11.822], [4.793, 0.064, 13.696], [5.349, 4.508, 5.159], [6.988, 3.467, 6.993], [9.034, 2.261, 10.373], [3.552, 9.534, 13.683], [10.188, 5.199, 8.398], [9.614, 4.097, 7.36], [5.584, 0.137, 15.047], [8.946, 6.193, 8.682], [3.477, 3.138, 6.324], [2.143, 5.184, 11.352], [4.702, 2.614, 8.405], [5.322, 1.363, 11.762], [9.083, 7.276, 12.065], [3.987, 2.788, 9.826], [4.295, 1.884, 7.021], [9.729, 2.271, 11.867], [2.595, 9.152, 5.975], [4.532, 5.652, 7.335], [8.241, 4.316, 5.027], [0.747, 9.041, 7.894], [2.398, 3.064, 9.764], [1.468, 6.652, 11.421], [7.904, 7.198, 10.905], [10.411, 6.366, 11.841], [8.18, 1.117, 5.989], [0.695, 7.567, 5.616], [9.844, 1.242, 7.998], [0.072, 10.287, 5.795], [0.232, 5.026, 5.146], [1.129, 9.759, 10.309], [2.716, 5.594, 5.56], [6.854, 4.629, 5.842], [5.634, 1.477, 6.208], [7.288, 1.22, 8.4], [10.23, 0.705, 12.118], [9.772, 1.103, 6.347], [10.18, 9.97, 11.038], [5.046, 8.304, 6.788], [3.22, 8.6, 8.518], [7.134, 4.806, 10.069], [7.577, 6.285, 9.566], [6.85, 6.189, 6.351], [1.685, 8.689, 9.169], [0.929, 5.877, 7.575], [10.278, 2.436, 5.548], [3.573, 7.901, 13.377], [7.044, 1.832, 6.903], [4.984, 7.507, 12.793], [3.055, 3.008, 20.96], [0.279, 8.433, 17.382], [1.806, 6.5, 22.547], [5.909, 4.754, 22.97], [4.164, 9.525, 17.158], [2.981, 9.888, 18.762], [0.659, 4.75, 22.973], [1.806, 3.002, 22.547], [9.326, 1.1, 19.155], [8.304, 3.001, 20.961], [6.381, 8.064, 16.017], [7.866, 5.072, 15.702], [9.718, 8.25, 21.442], [7.056, 3.002, 22.547], [2.615, 4.322, 14.474], [3.143, 3.19, 18.768], [0.662, 8.25, 22.967], [4.468, 8.254, 21.442], [5.583, 10.004, 21.157], [4.314, 4.77, 19.381], [6.504, 1.204, 16.455], [6.63, 2.936, 15.276], [0.661, 1.252, 22.97], [8.303, 6.505, 20.96], [1.329, 10.341, 17.651], [2.033, 5.823, 16.904], [8.776, 3.163, 15.195], [3.102, 4.755, 22.919], [8.341, 6.407, 18.904], [0.332, 6.498, 21.157], [8.397, 1.27, 16.053], [4.283, 8.27, 19.356], [10.39, 4.665, 15.208], [6.112, 4.356, 16.775], [9.528, 8.268, 19.271], [0.334, 3.002, 21.156], [3.052, 10.001, 20.959], [6.969, 7.984, 18.718], [9.719, 4.75, 21.444], [9.71, 6.473, 17.34], [5.136, 5.272, 15.116], [8.253, 9.894, 18.869], [0.122, 7.941, 15.479], [8.353, 1.256, 22.918], [1.805, 10.0, 22.544], [9.389, 6.352, 15.223], [1.801, 4.799, 19.144], [3.749, 1.26, 19.167], [9.719, 1.253, 21.443], [5.91, 1.252, 22.972], [7.054, 6.503, 22.546], [0.354, 4.566, 17.726], [3.103, 8.252, 22.917], [3.092, 6.408, 18.844], [3.103, 1.254, 22.912], [6.226, 2.626, 17.811], [8.35, 4.753, 22.915], [4.468, 4.753, 21.443], [9.617, 4.847, 19.339], [8.354, 8.253, 22.919], [8.303, 10.004, 20.961], [10.334, 1.325, 17.195], [5.582, 3.003, 21.158], [3.053, 6.503, 20.96], [5.911, 8.255, 22.97], [1.841, 8.023, 18.626], [0.33, 10.001, 21.157], [8.453, 6.928, 13.49], [4.471, 1.252, 21.441], [7.057, 10.002, 22.548], [5.582, 6.504, 21.156], [1.376, 2.717, 17.778], [0.156, 1.86, 15.258], [4.557, 6.712, 17.362], [8.013, 3.16, 18.982], [10.251, 0.44, 14.114], [4.52, 1.644, 13.192], [9.383, 3.225, 17.257], [1.076, 3.289, 14.376], [5.541, 8.33, 17.491], [3.954, 3.993, 16.927], [9.374, 9.827, 17.204], [3.354, 5.397, 15.598], [6.042, 8.458, 11.688], [6.52, 10.233, 17.898], [6.191, 6.254, 13.631], [7.002, 5.167, 18.336], [5.52, 3.628, 13.911]]}, "structure_after_r2SCAN": {"cell_angstrom": [10.5, 10.5, 28.0], "elements": "Si O Si O Si O Si Si O O O Si O Si O O O Si O O O O Si O Si O O O O Si O O O O O O Si Si Si Si Si O O O O O Si O O O O O O O O O Si O O O Si Si O O O Si O Si O O Si Si O O Hf Hf O O Hf O Hf O O O O Hf Hf O Hf O Hf O O Hf O O O O O Hf O Hf O O O O Hf O O O O Hf O O Hf O O Hf Hf O O Hf O Hf Hf O Hf O O O Hf O O O Hf O O O O O O Hf Hf O O O O Li Li O O Li W O O W Li O Li O Li", "tags": "01010000111111011111110110011001001011101000011110000010000101001101001012122112212112211222111221112121111122121111221112221212122122122212122211111111111111111", "positions_angstrom": [[3.743, 9.258, 7.125], [9.662, 8.749, 11.972], [0.996, 9.025, 6.283], [6.522, 2.348, 11.201], [5.669, 6.847, 7.291], [3.729, 0.395, 7.338], [1.188, 6.043, 5.964], [9.689, 3.949, 5.732], [3.437, 6.971, 14.578], [2.428, 7.614, 12.28], [8.905, 2.615, 13.147], [8.74, 1.142, 9.18], [1.451, 7.237, 9.87], [1.367, 3.918, 10.654], [6.398, 7.084, 8.716], [6.503, 4.634, 12.502], [5.853, 10.258, 12.032], [6.255, 4.012, 11.106], [0.19, 4.489, 9.721], [8.983, 10.202, 9.914], [4.686, 3.992, 10.6], [4.183, 1.346, 10.57], [3.985, 4.706, 6.085], [0.644, 3.06, 11.822], [5.048, -0.074, 13.548], [5.349, 4.508, 5.159], [6.988, 3.467, 6.993], [9.07, 2.219, 10.363], [3.764, 9.454, 13.585], [10.188, 5.199, 8.398], [9.614, 4.097, 7.36], [5.984, -0.095, 14.806], [8.946, 6.193, 8.682], [3.477, 3.138, 6.324], [2.176, 5.151, 11.302], [4.702, 2.614, 8.405], [5.386, 1.298, 11.639], [9.124, 7.215, 12.059], [3.967, 2.782, 9.824], [4.295, 1.884, 7.021], [9.744, 2.201, 11.869], [2.595, 9.152, 5.975], [4.532, 5.652, 7.335], [8.241, 4.316, 5.027], [0.747, 9.041, 7.894], [2.376, 3.042, 9.743], [1.544, 6.633, 11.381], [7.936, 7.123, 10.896], [10.499, 6.37, 11.854], [8.18, 1.117, 5.989], [0.695, 7.567, 5.616], [9.844, 1.242, 7.998], [0.072, 10.287, 5.795], [0.232, 5.026, 5.146], [1.132, 9.717, 10.297], [2.716, 5.594, 5.56], [6.854, 4.629, 5.842], [5.634, 1.477, 6.208], [7.288, 1.22, 8.4], [10.282, 0.646, 12.062], [9.772, 1.103, 6.347], [10.172, 9.921, 10.995], [5.046, 8.304, 6.788], [3.22, 8.6, 8.518], [7.103, 4.76, 9.911], [7.575, 6.257, 9.542], [6.85, 6.189, 6.351], [1.688, 8.662, 9.16], [0.929, 5.877, 7.575], [10.278, 2.436, 5.548], [3.762, 7.832, 13.226], [7.044, 1.832, 6.903], [5.156, 7.446, 12.596], [3.454, 2.616, 20.698], [0.633, 8.054, 17.136], [2.206, 6.108, 22.285], [6.309, 4.362, 22.709], [4.503, 9.195, 16.892], [3.301, 9.489, 18.534], [1.059, 4.359, 22.711], [2.206, 2.61, 22.285], [9.744, 0.71, 18.942], [8.704, 2.61, 20.699], [6.683, 7.801, 15.74], [8.039, 4.826, 15.612], [10.118, 7.858, 21.181], [7.456, 2.61, 22.285], [2.712, 4.222, 14.135], [3.644, 2.758, 18.455], [1.062, 7.859, 22.705], [4.868, 7.862, 21.18], [5.983, 9.612, 20.895], [4.747, 4.413, 19.082], [6.516, 0.939, 16.422], [6.769, 2.718, 15.318], [1.061, 0.861, 22.708], [8.703, 6.113, 20.698], [1.681, 9.954, 17.384], [2.25, 5.704, 16.638], [8.909, 2.866, 15.226], [3.502, 4.364, 22.657], [8.665, 5.986, 18.654], [0.732, 6.107, 20.895], [8.436, 1.101, 16.309], [4.674, 7.903, 19.075], [10.568, 4.316, 15.017], [6.149, 4.193, 16.706], [9.893, 7.901, 19.001], [0.734, 2.611, 20.894], [3.452, 9.61, 20.697], [7.373, 7.596, 18.393], [10.119, 4.358, 21.182], [10.017, 6.119, 17.11], [5.317, 5.051, 14.882], [8.632, 9.528, 18.6], [0.355, 7.595, 15.227], [8.753, 0.864, 22.656], [2.205, 9.609, 22.282], [9.594, 6.018, 15.052], [2.241, 4.418, 18.855], [4.048, 0.813, 18.964], [10.119, 0.861, 21.181], [6.31, 0.86, 22.71], [7.454, 6.111, 22.284], [0.787, 4.238, 17.488], [3.503, 7.86, 22.655], [3.464, 6.025, 18.585], [3.502, 0.862, 22.65], [5.639, 2.342, 17.585], [8.75, 4.362, 22.653], [4.868, 4.362, 21.182], [10.037, 4.507, 19.096], [8.754, 7.861, 22.657], [8.702, 9.612, 20.699], [10.692, 0.984, 17.031], [5.982, 2.611, 20.896], [3.453, 6.111, 20.698], [6.311, 7.863, 22.708], [2.193, 7.655, 18.434], [0.73, 9.61, 20.895], [8.506, 6.799, 13.458], [4.87, 0.86, 21.179], [7.456, 9.611, 22.286], [5.982, 6.113, 20.894], [1.786, 2.338, 17.485], [0.188, 1.463, 15.061], [5.034, 6.31, 17.154], [8.707, 2.956, 18.796], [10.399, -0.011, 13.978], [4.738, 1.526, 13.147], [9.796, 2.92, 17.132], [1.198, 3.001, 14.178], [5.897, 8.025, 17.251], [3.987, 3.902, 16.615], [9.727, 9.482, 16.928], [3.521, 5.221, 15.284], [6.217, 8.384, 11.489], [6.801, 9.887, 17.772], [6.392, 6.188, 13.52], [7.405, 4.589, 18.202], [5.912, 3.497, 13.823]]}, "run_times": ["melt and quench of 2 cells with the learned potential PET-MAD, 64 runs (161 atoms): 2,930 to 5,419 s each on 4 vCPUs (AMD EPYC, Intel Xeon).", "r²SCAN relaxation, 127 runs (161 atoms): 95 to 744 s each on 16 vCPUs (AMD EPYC, Intel Xeon).", "HSE06 single point, 4 runs (161 atoms): 447 to 603 s each on 16 vCPUs (AMD EPYC, Intel Xeon)."]}